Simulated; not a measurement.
{"formula": "RhSb3", "space_group": "Im-3", "property": "an insulator's band gap by Slater's half-occupation idea, a semilocal stand-in for GW", "method": {"name": "the DFT-1/2 method, starting from the crystal as relaxed in r²SCAN", "program": "VASP 6.6.1; Quantum ESPRESSO 7.5 for the free atoms' tabulated potentials", "run_in": "PBEsol-1/2", "in_general": "Ferreira, Marques and Teles's method (2008) adds to PBEsol the change in an atom's potential on losing half an electron, cut off to give the widest gap. It is self-consistent, without spin–orbit coupling. Against Tran and Blaha's measured gaps (2017), ours average 0.3 eV too wide for 32 semiconductors (at worst 1.0), and too narrow for five wide-gap oxides (0.5), seven wide-gap halides (1.0), and copper(I) oxide and halides (0.9). Quantum ESPRESSO's atomic code gives that change in the potential, and VASP the levels. Our own scripts trim the change, add it to the PAW data, choose the shells and radii, and find the band edges.", "caveats": ["Its base functional and its rule for d shells were kept here partly because the alternatives overshot measured gaps further, and this crystal may have been among those compared."]}, "structure": {"cell": {"a": 9.312}, "sites": [["Rh", "8c", 0.25, 0.25, 0.25], ["Sb", "24g", 0, 0.1543, 0.3397]], "relaxed_in": "r²SCAN", "starting_structure": "a measured one from the Crystallography Open Database"}, "values": {"band_gap_in_PBEsol-1/2_in_eV": 0, "excess_of_the_least_direct_gap_over_the_band_gap_in_PBEsol-1/2_in_eV": null}, "notes_on_the_results": {"notes": ["Band gap in PBEsol-1/2, by VASP, on the structure that r²SCAN gave: none, as correcting Rh 4d or Sb 5s doesn't open one.", "In plain PBEsol, the valence top's projection on the atoms' orbitals is 53% Rh d, 30% Sb s and 11% Sb p.", "The radii were scanned on a coarser k-mesh, where plain PBEsol gives no gap. With Rh 4d's potential cut off at any of 8 radii from 0.45 to 2.98 Å, there is no gap, so it was left out. With Sb 5s's potential cut off at any of 8 radii from 0.47 to 2.28 Å, there is no gap, so it was left out.", "Band gap in r²SCAN itself, by our DFT code in the ground state: none, or under 0.05 eV, as the valence and conduction bands touch or nearly do. Both edges are at Γ. The bands cross or nearly do, for instance at Γ."]}, "run_times": {"this_calculation": ["VASP, PBEsol-1/2 ground state and band-edge search, with the coarser runs that choose the correction (16 atoms, 4×4×4 k-mesh): 47 min on 16 vCPUs (AMD EPYC)."]}}